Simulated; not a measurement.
{"formula": "KH", "space_group": "Fm-3m", "property": "surface energy and band edges", "of": {"face": "(1 1 0)", "termination": "KH, with KH at 2.00 Å beneath it as cut"}, "method": {"name": "r²SCAN on a slab, with HSE06 for the band edges that are marked so", "program": "dft", "known_error": "In our tests on ten faces, ionisation energies were on average 0.4 eV off in HSE06 and 0.8 in r²SCAN, and up to 1.1 and 1.7 too low (MgO), and seven faces' affinities 0.3 and 0.4 eV off on average, and up to 0.9 and 1.2; the surface energy is untested."}, "notes": ["The band edges are the crystal's own, and leave out the face's states in the gap.", "The cut breaks 17.7 K–H (2.83 Å) bonds per nm², for the two new faces together.", "The slab is bare and stoichiometric. A learned potential (PET-OMat) chose its cut and starting positions, from which r²SCAN relaxed it, with its middle held. A reconstruction may have been missed.", "The remaining notes are on the crystal's structure and ground state.", "The gap in r²SCAN is typically 20 to 30% too narrow, by our tests."], "caution": "The crystal's structure or ground state is in some doubt; see the notes after the results.", "structure": {"cell": {"a": 5.658}, "sites": [["K", "4a", 0, 0, 0], ["H", "4b", 0.5, 0.5, 0.5]], "relaxed_in": "r²SCAN", "starting_structure": "a measured one from the Crystallography Open Database", "slab": {"atoms": 22, "thickness_A": 22.0, "surface_cell": {"a": 4.0, "b": 5.66, "gamma": 90.0}}}, "values": {"surface_energy_J_per_m2": 0.34, "ionisation_energy_eV": 4.16, "electron_affinity_eV": 0.28, "ionisation_energy_hse06_eV": 4.62, "electron_affinity_hse06_eV": 0.13, "filled_surface_states_above_valence_top_eV": 0.54, "tensile_surface_stress_averaged_over_directions_N_per_m": 0.1, "outer_atoms_move_out_from_slab_middle_A": {"K": -0.11, "H": -0.16}}, "ground_state": {"method": "r²SCAN", "program": "dft", "energy_above_hull_meV_per_atom": 0, "magnetic_order": "none"}, "notes_on_the_results": {"notes": ["Another cut of this face gives 0.27 J/m².", "The remaining notes are on the crystal's structure and ground state.", "Learned potentials relaxed some other structures of this formula and put them higher, and DFT didn't calculate them, so one may still be lower."]}, "run_times": {"this_property": ["The learned potential PET-OMat, first guess at the structure, which DFT may not use (2 atoms): 8 s on 4 vCPUs (AMD EPYC).", "The learned potential PET-OMat, screening and relaxations of candidate slabs, 3 runs (at most 128 atoms): from 22 s (1 face) to 40 s (7 faces) on 16 vCPUs (AMD EPYC), summing to 93 s.", "r²SCAN relaxation in a fixed cell, 5 runs (cell with vacuum): from 10 s (16 atoms, 16 k-points, 2 steps) to 30 s (24 atoms, 9 k-points, 4 steps) on 4 vCPUs, summing to 98 s.", "r²SCAN relaxation in a fixed cell, 5 runs (cell with vacuum): from 8 s (22 atoms, 12 k-points, 2 steps) to 27 s (64 atoms, 6 k-points, 3 steps) on 16 vCPUs (AMD EPYC), summing to 80 s.", "r²SCAN single point, 16 runs: from 2 s (4 atoms, 144 k-points) to 26 s (32 atoms, 12 k-points, cell with vacuum) on 4 vCPUs, summing to 2.9 min.", "r²SCAN single point, 4 runs (cell with vacuum): from 10 s (32 atoms, 16 k-points) to 25 s (64 atoms, 8 k-points) on 16 vCPUs (AMD EPYC), summing to 69 s.", "r²SCAN single point with band energies, 5 runs (cell with vacuum): from 9 s (16 atoms, 25 k-points, bands at 23 k-points) to 54 s (64 atoms, 8 k-points, bands at 18 k-points) on 16 vCPUs (AMD EPYC), summing to 2.1 min.", "r²SCAN single point with band energies (2 atoms, 5×5×5 k-mesh, bands at 1 k-point): 4 s on 4 vCPUs (AMD EPYC).", "HSE06 single point with band energies (2 atoms, 5×5×5 k-mesh, bands at 1 k-point): 4 s on 16 vCPUs (AMD EPYC).", "HSE06 single point, 5 runs (cell with vacuum): from 7 s (12 atoms, 9 k-points) to 36 s (48 atoms, 3 k-points) on 16 vCPUs (AMD EPYC), summing to 1.8 min.", "Together these used 2.4 vCPU-hours.", "These runs were for 5 cuts of its faces together."]}}